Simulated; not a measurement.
{"formula": "SrAu6Ge", "space_group": "R-3m", "property": "Mössbauer parameters", "of": {"nucleus": "197Au"}, "method": {"name": "r²SCAN", "program": "dft", "known_error": "Those of linear gold(I) were 11 to 38% too small, and those of square-planar gold(III) up to 1.9 mm/s off, most of all where the measured one is near zero."}, "notes": ["Spin–orbit coupling is left out, which can move the gradients at and beside Au. In our tests it moved some heavy elements' by next to nothing, and Bi's in Bi₂Se₃ by over half.", "The line was fitted to shifts from −1.47 to +2.45 mm/s, so one outside that range may be further off."], "values": {"sites": {"Au": {"isomer_shift_mm_per_s": null, "quadrupole_splitting_mm_per_s": -1.71, "Vzz_1e21_V_per_m2": -16.1, "asymmetry": 0.05, "Vzz_axis": "towards a neighbouring Ge"}}}, "structure": {"cell": {"a": 6.881, "c": 12.913}, "sites": [["Sr", "3a", 0, 0, 0], ["Au", "18h", 0.1319, 0.8681, 0.2301], ["Ge", "3b", 0, 0, 0.5]], "relaxed_in": "r²SCAN", "starting_structure": "a calculated one from the Alexandria database"}, "ground_state": {"method": "r²SCAN", "program": "dft", "energy_above_hull_meV_per_atom": 81, "magnetic_order": "none"}, "notes_on_the_results": {"notes": ["The parameters are for atoms at rest. Velocities are for the γ ray of 77.3 keV. The splitting has the sign of eQVzz, for the ground level's tabulated quadrupole moment Q of +547 mb (Stone, IAEA, INDC(NDS)-0833, 2021).", "At Au the isomer shift comes out as +2.72 mm/s.", "By Löwdin's projections in the DFT code, Au's d orbitals hold 9.71 electrons, and dxy + dx²−y² − (dxz + dyz)/2 − dz² is +0.10, with z along the axis of Vzz. These counts move charge from anions to cations, so they compare only between sites with like neighbours, and to about 0.03 electron. A positive imbalance makes Vzz more positive, but uneven p orbitals, which aren't counted, often outweigh it.", "The isomer shift is against a source in Pt, from the density at the nucleus by a straight line that is fitted to the measured shifts of 12 sites. It misses those by nearly a fifth of their range, so the shift isn't given as a value."]}, "run_times": {"this_property": ["r²SCAN single point with electric field gradients (8 atoms, 2,160 k-points): 87 s on 4 vCPUs (Intel Xeon).", "r²SCAN single point with electric field gradients on a coarser k-mesh as a check (8 atoms, 11×11×11 k-mesh): 58 s on 4 vCPUs (Intel Xeon).", "r²SCAN single point (8 atoms, 676 k-points): 56 s on 4 vCPUs (Intel Xeon).", "Together these used 13 vCPU-minutes."]}}